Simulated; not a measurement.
{"formula": "ZnGaAlTeSe3", "space_group": "P1", "property": "phonon spectrum", "method": {"name": "harmonic phonons by finite displacements in r²SCAN+rVV10", "program": "The DFT code for the forces and phonopy 4.13 for the dynamical matrices, with our own scripts for the force constants, their interpolation and the sums", "known_error": "In our tests of r²SCAN on insulators without moments, the highest optical frequency at Γ, without any longitudinal shift, was typically 1.3% from the measured one (91 crystals) and the entropy at 298 K 1.2% (62), with nine in ten within about 6 and 4%, but one soft polar mode was 30% too low. Those tests had phonopy's usual interpolation, and not this one, which hasn't been tested against measurement. It's least sure for the softest sound waves, which it can make too stiff or too soft, and so for the displacements, above all in layers, chains or molecules."}, "notes": ["The force constants are from frozen waves at 8 distinct wavevectors, on a superlattice that is at least 11 Å across.", "The LO–TO splitting is from Born charges and ε∞ found by perturbation theory with r²SCAN.", "The optical frequencies at Γ are without the shift of the longitudinal modes.", "The sums over the modes are given whether or not the crystal survives to each temperature, and leave out anharmonicity and thermal expansion.", "An instability between the calculated wavevectors could be missed, as could a weak one to a uniform strain.", "The Debye temperature is that of a Debye spectrum with the same mean frequency, and can lie far from the usual one, which rests on the sound waves.", "Wavevectors q are in the reciprocal axes of the conventional cell.", "The values leave out spin–orbit coupling.", "The remaining notes are on the crystal's structure and ground state.", "The gap in r²SCAN+rVV10 is typically 20 to 30% too narrow, by our tests.", "With spin–orbit coupling a gap in r²SCAN+rVV10 is usually too narrow, so it needn't be nearer the real one than the gap without."], "structure": {"cell": {"a": 5.646, "b": 5.669, "c": 6.771, "alpha": 113.42, "beta": 113.74, "gamma": 91.04}, "sites": [["Zn", "1a", 0, 0, 0], ["Ga", "1a", 0.2261, 0.7413, 0.4876], ["Al", "1a", 0.4832, 0.518, 0.0021], ["Te", "1a", 0.6199, 0.1418, 0.7199], ["Se", "1a", 0.1025, 0.6117, 0.7395], ["Se", "1a", 0.3775, 0.3831, 0.257], ["Se", "1a", 0.8571, 0.8846, 0.2559]], "relaxed_in": "r²SCAN+rVV10", "starting_structure": "a calculated one from the Open Quantum Materials Database"}, "values": {"has_imaginary_modes": false, "highest_frequency_cm-1": 378, "optical_frequencies_at_gamma_cm-1": [74, 79, 96, 102, 111, 118, 134, 171, 187, 191, 194, 212, 218, 239, 240, 325, 342, 361], "highest_longitudinal_frequency_at_gamma_cm-1": 378, "frequencies_at_zone_boundary_cm-1": {"q = (1/2, 1/2, 0)": [45, 54, 62, 63, 69, 77, 95, 101, 125, 154, 173, 183, 189, 198, 211, 222, 242, 247, 329, 356, 365], "q = (0, 1/2, 1/2)": [45, 60, 72, 75, 84, 91, 103, 106, 116, 142, 155, 175, 190, 202, 210, 216, 244, 253, 330, 351, 361], "q = (1/2, 1/2, 1/2)": [47, 53, 56, 61, 68, 79, 93, 110, 118, 159, 173, 180, 190, 194, 211, 222, 244, 248, 338, 345, 366], "q = (1/2, 0, 1/2)": [47, 60, 74, 80, 82, 90, 91, 114, 115, 142, 151, 177, 192, 204, 208, 216, 245, 250, 330, 353, 362], "q = (1/2, 0, 0)": [50, 65, 67, 78, 79, 88, 99, 109, 117, 141, 155, 177, 191, 201, 208, 221, 243, 250, 331, 349, 362], "q = (0, 1/2, 0)": [50, 65, 67, 78, 79, 88, 99, 105, 120, 141, 151, 183, 188, 202, 209, 220, 245, 246, 339, 350, 354], "q = (0, 0, 1/2)": [60, 63, 64, 69, 76, 82, 95, 99, 100, 134, 170, 182, 191, 197, 212, 229, 243, 248, 338, 352, 375]}, "dispersion_cm-1": {"(ζ, 0, 0)": {"ζ = 0": [0, 0, 0, 74, 79, 96, 102, 111, 119, 134, 172, 190, 193, 196, 212, 221, 239, 247, 325, 352, 372], "ζ = 1/8*": [18, 23, 30, 76, 80, 92, 103, 109, 118, 135, 171, 188, 192, 197, 212, 221, 240, 247, 326, 352, 370], "ζ = 1/4*": [34, 43, 56, 76, 80, 88, 101, 108, 117, 136, 168, 182, 192, 199, 210, 221, 242, 248, 329, 351, 367], "ζ = 3/8*": [46, 57, 69, 74, 80, 89, 100, 107, 117, 138, 161, 178, 191, 200, 209, 221, 243, 250, 331, 349, 363], "ζ = 1/2": [50, 65, 67, 78, 79, 88, 99, 109, 117, 141, 155, 177, 191, 201, 208, 221, 243, 250, 331, 349, 362]}, "(0, ζ, 0)": {"ζ = 0": [0, 0, 0, 74, 79, 96, 102, 111, 119, 134, 171, 187, 191, 198, 214, 223, 239, 246, 338, 350, 362], "ζ = 1/8*": [18, 23, 29, 75, 80, 93, 101, 110, 119, 135, 169, 187, 191, 200, 213, 222, 240, 246, 338, 351, 360], "ζ = 1/4*": [34, 43, 55, 74, 81, 90, 98, 108, 119, 135, 165, 185, 189, 203, 210, 221, 242, 246, 340, 352, 356], "ζ = 3/8*": [46, 58, 68, 74, 80, 90, 98, 106, 120, 137, 157, 183, 188, 203, 209, 221, 244, 246, 340, 351, 354], "ζ = 1/2": [50, 65, 67, 78, 79, 88, 99, 105, 120, 141, 151, 183, 188, 202, 209, 220, 245, 246, 339, 350, 354]}, "(0, 0, ζ)": {"ζ = 0": [0, 0, 0, 74, 79, 96, 102, 111, 123, 135, 171, 187, 191, 194, 215, 229, 240, 245, 326, 342, 377], "ζ = 1/8*": [19, 19, 28, 74, 78, 94, 100, 109, 119, 137, 172, 186, 190, 194, 215, 229, 240, 246, 328, 343, 376], "ζ = 1/4*": [36, 37, 55, 73, 77, 88, 94, 103, 112, 139, 174, 182, 190, 195, 215, 229, 242, 247, 332, 347, 376], "ζ = 3/8*": [51, 53, 70, 72, 74, 84, 91, 97, 106, 137, 171, 181, 191, 196, 213, 229, 243, 248, 337, 350, 375], "ζ = 1/2": [60, 63, 64, 69, 76, 82, 95, 99, 100, 134, 170, 182, 191, 197, 212, 229, 243, 248, 338, 352, 375]}}, "density_of_states": {"bin_width_cm-1": 20, "percent_of_modes": [0, 1, 8, 14, 10, 8, 4, 4, 7, 8, 10, 3, 9, 0, 0, 0, 5, 6, 4]}, "mean_frequency_cm-1": 170, "mean_frequency_by_element_cm-1": {"Zn": 142, "Ga": 174, "Al": 306, "Te": 115, "Se": 150}, "debye_temperature_of_the_mean_frequency_K": 326, "widest_gap_cm-1": 72, "branch_groups": [{"branches": 16, "range_cm-1": [0, 232], "kinetic_energy_percent": {"Se": 49, "Zn": 19, "Te": 18, "Ga": 12}}, {"branches": 2, "range_cm-1": [239, 253], "kinetic_energy_percent": {"Ga": 56, "Se": 40}}, {"branches": 3, "range_cm-1": [325, 378], "kinetic_energy_percent": {"Al": 83, "Se": 13}}], "zero_point_energy_meV_per_atom": 31.6, "vibrational_free_energy_meV_per_atom": {"50 K": 31, "100 K": 26, "200 K": 5, "298 K": -26, "600 K": -166, "1000 K": -409}, "vibrational_entropy_J_per_K_mol_atoms": {"50 K": 4.8, "100 K": 13.1, "200 K": 26.3, "298 K": 35.2, "600 K": 52.0, "1000 K": 64.6}, "isochoric_heat_capacity_J_per_K_mol_atoms": {"50 K": 8.3, "100 K": 15.8, "200 K": 21.5, "298 K": 23.3, "600 K": 24.5, "1000 K": 24.8}, "isochoric_specific_heat_at_298_K_J_per_g_K": 0.309, "mean_on_site_force_constant_N_per_m": {"Zn": 93, "Ga": 151, "Al": 164, "Te": 131, "Se": 132}, "rms_displacement_along_one_axis_at_298_K_Å": {"Zn": 0.116, "Ga": 0.105, "Al": 0.101, "Te": 0.1, "Se": 0.102}, "rms_displacement_along_one_axis_at_0_K_Å": {"Zn": 0.049, "Ga": 0.045, "Al": 0.052, "Te": 0.039, "Se": 0.044}, "rms_displacement_by_axis_at_298_K_Å": {"Zn": {"a": 0.115, "b": 0.114, "c": 0.115}, "Ga": {"a": 0.109, "b": 0.11, "c": 0.099}, "Al": {"a": 0.099, "b": 0.101, "c": 0.099}, "Te": {"a": 0.099, "b": 0.1, "c": 0.105}, "Se": {"a": 0.102, "b": 0.102, "c": 0.097}}}, "ground_state": {"method": "r²SCAN+rVV10", "program": "dft", "energy_above_hull_meV_per_atom": 29, "magnetic_order": "none"}, "notes_on_the_results": {"notes": ["For the interpolation, each force constant, apart from the dipoles' part, which is summed by Ewald's method, is shared among its pair's periodic images, with weights that fall as the seventh power of their distance, and the shares are then adjusted to meet Born and Huang's conditions of rotational invariance and zero stress. That leaves the modes at the superlattice's own wavevectors as they were calculated.", "The zone's boundary is listed only where a wave doubles the cell. The softest mode there has 33% of its kinetic energy on Te, 31% on Se, 19% on Ga and 14% on Zn.", "The dispersion's lines are in the reciprocal axes of the conventional cell, and run from Γ up to the wave that doubles the primitive cell. A point with * is interpolated, which is least sure for the lowest branches, and can make a real mode imaginary, or an imaginary one real. At ζ = 0 the longitudinal modes have their shift for that direction."]}, "run_times": {"this_property": ["r²SCAN+rVV10 single point, 190 runs: from 8 s (7 atoms, 192 k-points) to 29 s (14 atoms, 96 k-points) on 16 vCPUs, summing to 60 min.", "r²SCAN DFPT permittivity and Born charges with their ground state (7 atoms, 100 k-points, further k-points of its own for the field's response): 60 s on 16 vCPUs (AMD EPYC).", "phonopy, phonon spectrum and thermal properties from given force constants (7 atoms): 3 s on 4 vCPUs (AMD EPYC).", "phonopy, phonon spectrum and thermal properties from given force constants (7 atoms): 10 s on 1 vCPU (Intel Xeon).", "phonopy, phonon density of states from given force constants (7 atoms): 4 s on 1 vCPU (Intel Xeon).", "phonopy, phonon dispersion from given force constants (7 atoms): 1 s on 1 vCPU (Intel Xeon).", "Together these used 16 vCPU-hours."]}}